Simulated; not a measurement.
{"step": "SiH2Cl2* → SiH2Cl* + Cl*", "covered_by": "(EtCp)*, 3 in the cell, or 1.9 a nm²", "abbreviations": {"EtCp": "ethylcyclopentadienyl, C7H9"}, "face": "CoSi(100)", "about": "Part of a network of reactions for the thermal atomic layer deposition of CoSi on itself. The slab was cut from the crystal at rev-vdW-DF2's lattice (a = 4.419 Å), and is 7.5 Å thick, with its lowest 50% of atoms held and Co and Si outermost. In rev-vdW-DF2 it had the lowest surface energy, by only 1 to 3%, of 29 endings of 6 low-index faces that aren't polar, each in its smallest cell, at chemical potentials midway between those of the film's equilibria with its two neighbouring solids. In rev-vdW-DF2's tests of this slab with Cl, CO and an adatom, a finer k-mesh than the energies' moved an energy of adsorption by up to 0.008 eV (0.5%), a wider cell (where the site was the same) by 0.005 eV (0.3%), and more held layers by 0.01 eV (0.7%), where the percentages are of those energies' mean size. The clean slab has no moment in rev-vdW-DF2, but r²SCAN+rVV10 has a magnetic state that is 20 meV an atom lower, which isn't used.", "method": "Plane-wave PAW DFT in our DFT code. rev-vdW-DF2 made the structures and vibrations, from starts that learned potentials proposed, and r²SCAN+rVV10, optB88-vdW and RPBE are single points on those structures. optB88-vdW is close kin to rev-vdW-DF2, so their agreement shows little. RPBE has no dispersion, so it binds large fragments too weakly, to the slab and to each other. A star marks what is adsorbed. Energies are electronic, with no zero-point energy unless they say so. PET-MAD ran with D3 dispersion. The slab is Co64Si64, with its lowest 64 atoms held, in a cell of 1.56 nm² by 25 Å, with a dipole correction. Its k-mesh is 2×2 shifted for structures and 2×2 shifted for energies, which are extrapolated from a Gaussian smearing of 0.2 eV. Each energy had a search for lower electronic states. rev-vdW-DF2's also tested for a magnet, and the other methods have spin only where it found one. In a bond or a structure the slab's atoms are marked (s) and the layer's (l), and z is from the slab's highest atom under the layer alone. Atoms count as bonded within 1.22 times the sum of their covalent radii plus 0.1 Å, and hollows of different stacking aren't told apart. Wavenumbers are with the slab held still, so by the reduced mass the stretch of a bond to one of its atoms is too low, by up to about half where that atom is much the lighter. The layer is held still too, so the stretch of a heavy atom's bond to one of its light atoms can be several times too low. The layer's copies are spectators, and whatever the equation names is added to them. Every structure has that same count, which stay whole on the slab but are arranged anew, and its energy is taken against the layer alone, as its own search arranged it, which needn't be the lowest way. What is added can squeeze the spectators into the rest of a small cell, which can cost more than on a wide face at this coverage. Only a metal atom that is added, bare or in a complex, may bond to spectators, and not if one of its ligands is their like. Any other bond to one counts as another species, and so as another step. Whether such a layer would form, or last at a process's temperature, isn't tested here. Each reactant and product is at its lowest found, in a cell of its own with the whole layer. But SiH2Cl2* was sought by landing the free molecule, so a lower form may lie behind a barrier. A path may pass through such a form, and the values still count from the given one.", "the_layer_alone_in_rev-vdW-DF2": {"copies_by_their_bonds": {"C to 1 Co (×2); C to 1 Si": 3}}, "search": "The learned potential PET-MAD began 18 scans and 40 guesses with the bonds half made, tried tops in 64 further arrangements of the spectators, and refined the lowest. DFT tried 2 of its lowest paths, and a lower one may exist. Moves between sites, of the spectators too, are taken to be faster than the step.", "known_errors": ["Against 15 barriers of small molecules on Ru, Rh, Ir and NiAl, derived from measurements (three are those of functionals that match molecular beams, one of them RPBE), the mean absolute error was 0.41 eV (46% of the mean size) in rev-vdW-DF2, 0.50 (55%) in r²SCAN+rVV10, 0.35 (39%) in optB88-vdW and 0.16 (18%) in RPBE. On average rev-vdW-DF2 put the 7 from the gas 0.56 eV (77%) too low, the 5 splittings on the surface 0.29 eV (31%) too low and the 3 recombinations 0.28 eV (22%) too high. In rev-vdW-DF2, 29 differences between them of over 0.2 eV (0.87 on average) were 58% off, and 86% had the right sign. So rev-vdW-DF2 missed our pass mark (0.2 eV and 25%, with differences under 50% off and 85% right in sign). RPBE met it. Trends between faces are barely tested. No measured case had a halogen, a precursor or a large ligand, or was on Mo or a silicide.", "That check is of clean faces. Among spectators only two values were checked, water's binding among O on Ru and CO's barrier to burning among O on Rh (with 0.44 of a layer, against the measured 0.5), and the mean absolute error was 0.18 eV (20% of the mean size) in rev-vdW-DF2, 0.33 (37%) in r²SCAN+rVV10, 0.18 (21%) in optB88-vdW and 0.27 (30%) in RPBE. These are too few for a pass.", "A lower arrangement may exist. A fragment that is no step's reactant has seldom had such a start.", "Of 161 random states and tops on covered faces, a search twice as long from another seed found one lower by over 0.1 eV for 29 (18%), by 1.12 eV at most, and only a higher one for 25. It found one for 1 of the 2 that had none.", "In 14 random cases with no spin in the narrower cells, VASP's r²SCAN+rVV10 gave the saddles' heights over their two ends within 0.008 eV of this program's on average (1.0% of their mean size), and 0.04 eV at worst."], "outcome": "The top is a saddle that was converged on DFT's forces, with a negative curvature along its mode. DFT relaxations from its two sides gave the structures before and after it. Those could stop at 0.05 eV/Å, so either may be a shelf and no true minimum.", "top_above_the_reactants_eV": {"covered": {"rev-vdW-DF2": 0.68, "r²SCAN+rVV10": 0.73, "optB88-vdW": 0.68, "RPBE": 0.45, "range": "0.28 eV, 44% of their mean size (0.05 eV without RPBE)"}}, "top_above_the_free_molecule_eV": {"covered": {"rev-vdW-DF2": -1.1, "r²SCAN+rVV10": -1.23, "optB88-vdW": -1.1, "RPBE": -0.03, "range": "1.20 eV, 139% of their mean size (0.13 eV without RPBE)", "signs": "too near zero to tell"}, "clean": {"rev-vdW-DF2": -1.24, "r²SCAN+rVV10": -1.42, "optB88-vdW": -1.19, "RPBE": -0.34}}, "top_above_the_products_eV": {"covered": {"rev-vdW-DF2": 0.77, "r²SCAN+rVV10": 0.87, "optB88-vdW": 0.7, "RPBE": 0.71, "range": "0.17 eV, 22% of their mean size (0.17 eV without RPBE)"}, "clean": {"rev-vdW-DF2": 0.62, "r²SCAN+rVV10": 0.74, "optB88-vdW": 0.48, "RPBE": 0.43}}, "reaction_energy_eV": {"covered": {"rev-vdW-DF2": -0.09, "r²SCAN+rVV10": -0.14, "optB88-vdW": -0.02, "RPBE": -0.26, "range": "0.24 eV, 188% of their mean size (0.12 eV without RPBE)", "signs": "too near zero to tell"}}, "rise_of_the_top_from_the_clean_face_eV": {"rev-vdW-DF2": 0.14, "r²SCAN+rVV10": 0.18, "optB88-vdW": 0.09, "RPBE": 0.31, "range": "0.22 eV, 122% of their mean size (0.09 eV without RPBE)", "signs": "agree"}, "entrance": "PET-MAD pressed the molecule through the layer onto the slab and lifted it off in several ways, and DFT relaxed only the highest point of the lowest one or two, with the height of its centre held and springs that keep its bonds from stretching far, which can raise it. A point whose layer then moved by over 0.8 Å is passed over, so the easiest way in may be lower. It lay 6.4 Å from the slab, and at -0.11 eV against the free molecule in rev-vdW-DF2. So no clear barrier over the gas was seen, but the potential may hide one further in. The layer moved by up to 0.4 Å in that relaxation, so a point further in may lie higher.", "rates": {"about": "By transition-state theory, at kT/h over the highest in free energy of the top and the two sides, with no tunnelling, diffusion or count of equivalent paths. Where two fragments meet, a constant is per site, and is to be multiplied by both coverages. The adsorbate's atoms vibrate harmonically on a rigid slab, with imaginary modes and those under 50 cm⁻¹ raised to that, which understates the entropy of what is loosely bound. They leave out the layer's own vibrations and the entropy of its arrangements.", "°C": [200, 300, 400], "forward": {"rev-vdW-DF2_zero_point_change_to_the_top_eV": -0.02, "rev-vdW-DF2_prefactor_over_the_top_at_300_°C_per_s": "4.3e+12", "log10_rate_constant_per_s": {"rev-vdW-DF2": [5.5, 6.8, 7.7], "r²SCAN+rVV10": [5.0, 6.3, 7.3], "optB88-vdW": [5.6, 6.9, 7.7], "RPBE": [8.0, 8.8, 9.4], "range": [3.0, 2.5, 2.1], "range_without_RPBE": [0.6, 0.6, 0.4]}}, "backward": {"rev-vdW-DF2_zero_point_change_to_the_top_eV": 0.02, "rev-vdW-DF2_prefactor_over_the_top_at_300_°C_per_s": "2.3e+12", "log10_rate_constant_per_s": {"rev-vdW-DF2": [4.0, 5.4, 6.5], "r²SCAN+rVV10": [2.9, 4.5, 5.7], "optB88-vdW": [4.7, 6.1, 7.0], "RPBE": [4.6, 6.0, 6.9], "range": [1.8, 1.6, 1.3], "range_without_RPBE": [1.8, 1.6, 1.3]}}, "from_the_gas": {"about": "Of an ideal gas that is trapped at every collision, and then either leaves or takes this step, on 15 sites a nm². It assumes a free way to where the path begins, which may be a ready hole in the layer, so the real chance may be orders of magnitude lower.", "collisions_per_site_and_s_at_10_Pa": [8000.0, 7300.0, 6700.0], "log10_chance_per_collision_if_the_way_in_is_free": {"rev-vdW-DF2": [0.0, 0.0, 0.0], "r²SCAN+rVV10": [0.0, 0.0, 0.0], "optB88-vdW": [0.0, 0.0, 0.0], "RPBE": [-4.5, -4.4, -4.4], "range": [4.5, 4.4, 4.4], "range_without_RPBE": [0.0, 0.0, 0.0]}}}, "in_rev-vdW-DF2": {"apart": {"SiH2Cl2*": "Si to 1 Co; H to 1 Co; Cl to 1 Co", "Cl*": "Cl to 1 Co", "SiH2Cl*": "Si to 2 Co and 1 Si; H to 1 Co; Cl to 1 Co"}, "along_the_path": {"before": {"eV_against_the_top_on_the_structures_mesh": -0.1, "parting_Si2–Cl5_Å": 2.38, "bonded": "Si to 1 Co and 1 Si; H to 1 Co; Cl to 1 Co"}, "top": {"eV_against_the_top_on_the_structures_mesh": 0.0, "parting_Si2–Cl5_Å": 2.8, "bonded": "Si to 1 Co and 1 Si; H to 1 Co; Cl to 1 Co"}, "after": {"eV_against_the_top_on_the_structures_mesh": -0.27, "parting_Si2–Cl5_Å": 3.89, "bonded": "Si to 1 Co and 1 Si; H to 1 Co; Cl to 1 Co"}}, "at_the_top": {"bonds_to_the_slab_Å": {"Si2–Co(s)": [2.26], "Si2–Si(s)": [2.46], "H4–Co(s)": [1.58], "Cl5–Co(s)": [2.26]}, "own_bonds_Å": {"Cl1–Si2": 2.1, "Si2–H3": 1.48, "Si2–H4": 1.72}, "bader_charge_e": -0.54, "bader_charges_e": {"Cl1": -0.74, "Si2": 1.81, "H3": -0.63, "H4": -0.44, "Cl5": -0.55}, "work_function_eV": {"the_layer_alone": 4.06, "with_it": 4.35}, "wavenumbers_cm-1": "24i 55 97 126 144 168 235 278 419 482 613 752 1025 1630 2197", "to_the_nearest_spectators_Å": ["Cl1–H(l) 2.43", "Cl5–H(l) 2.66", "H4–H(l) 3.41"], "structure_Å": "Cl1 0.00 0.00 3.43; Si2 -1.12 -0.99 1.95; H3 -2.01 -1.87 2.74; H4 -2.08 0.37 1.53; Cl5 0.99 -2.83 2.10; Si(s) -0.73 -2.13 -0.20; Co(s) -1.72 0.04 0.03; Co(s) 1.39 -3.11 -0.10; H(l) 0.45 1.99 2.10; H(l) 2.94 -1.04 1.91; H(l) -3.57 3.34 2.29"}}, "notes": ["Some of the clean face's values are from a cell of another width."], "doubts": ["Some of these results are doubtful; see the notes after them."], "notes_on_the_results": {"doubts": ["On PET-MAD 7 of 56 starts of SiH2Cl2* broke up, so it may split where it reaches the slab, as most of those starts put it in a ready hole in the layer. Its state is only the lowest that stayed whole."]}, "run_times": ["a search for a fragment's layers with the learned potential PET-MAD (288 atoms): 15,707 s on 16 vCPUs (AMD EPYC).", "anneals by molecular dynamics, and relaxations with a learned potential, and not DFT (176 atoms): 137 s on one shared H100.", "relaxations with a learned potential, and not DFT (176 atoms): 2 s on one shared H100.", "rev-vdW-DF2 relaxation of a slab in our DFT code, 4 runs (176 atoms): 297 to 622 s each on 16 vCPUs (AMD EPYC).", "rev-vdW-DF2 single point on a slab in our DFT code, with a search for lower electronic states, 4 runs (176 to 181 atoms): 99 to 3,667 s each on 16 vCPUs (AMD EPYC, Intel Xeon).", "a search for a fragment's poses with the learned potential PET-MAD (133 atoms): 1,184 s on 16 vCPUs (AMD EPYC).", "a search for a step's saddles with the learned potential PET-MAD, 2 runs (133 to 181 atoms): 2,048 to 2,846 s each on 16 vCPUs (AMD EPYC, Intel Xeon).", "a search for a fragment's poses among spectators with the learned potential PET-MAD (181 atoms): 1,657 s on 16 vCPUs (AMD EPYC).", "rev-vdW-DF2 search for a saddle and its ends in our DFT code, with the learned potential PET-MAD choosing the steps (181 atoms): 916 s on 16 vCPUs (AMD EPYC).", "r²SCAN+rVV10 single point on a slab in our DFT code, with a search for lower electronic states, 2 runs (176 to 181 atoms): 273 to 653 s each on 16 vCPUs (AMD EPYC, Intel Xeon).", "optB88-vdW single point on a slab in our DFT code, with a search for lower electronic states, 2 runs (176 to 181 atoms): 68 to 111 s each on 16 vCPUs (AMD EPYC, Intel Xeon).", "RPBE single point on a slab in our DFT code, with a search for lower electronic states, 2 runs (176 to 181 atoms): 51 to 109 s each on 16 vCPUs (AMD EPYC, Intel Xeon).", "rev-vdW-DF2 force constants of an adsorbate by finite differences in our DFT code (181 atoms): 964 s on 16 vCPUs (AMD EPYC)."]}